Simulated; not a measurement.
{"formula": "BaPd3P2", "space_group": "C2/m", "property": "relaxed structure and formation energy", "method": {"name": "r²SCAN", "program": "dft", "known_error": "On compounds other than oxides and halides in our tests, it missed measured formation enthalpies by 0.06 eV per atom and volumes by 1.6% on average. Its competing phases and elements may have used any of our builds. Put on one zero, their energies agreed within 0.13 meV per atom in nine of ten, but about one magnetic run in fifty ended in another state."}, "notes": ["A learned potential took the relaxation's first steps, and DFT finished it. No distortion of lower symmetry was looked for, except any that an order of spins or orbitals brings, so the crystal may be unstable against one.", "The hull is built from a list of measured and predicted phases of these elements, in the same method. Most of those were relaxed by a learned potential and then loosely by DFT, which in a few left the potential's cell as it was.", "In our tests the cohesive energies of 22 transition metals missed by 0.4 eV per atom on average, and a compound carries its elements' errors in proportion.", "The states at the Fermi level are averaged over about 0.1 eV.", "A label such as Pd1 counts that element's sites, in the structure's order.", "The formation energy is relative to bcc Ba, fcc Pd (ferromagnetic in r²SCAN, unlike the real metal; the moments lower that metal by about 10 meV per Pd atom) and black P (measured enthalpies usually start from red P or else from white P, which lies higher).", "Our list of phases has no other structure of this formula, so none was compared."], "structure": {"cell": {"a": 14.989, "b": 4.144, "c": 8.305, "beta": 114.35}, "sites": [["Ba", "4i", 0.1382, 0, 0.0544], ["Pd", "4i", 0.0603, 0, 0.399], ["Pd", "4i", 0.3077, 0, 0.5822], ["Pd", "4i", 0.3987, 0, 0.338], ["P", "4i", 0.1879, 0, 0.6953], ["P", "4i", 0.4745, 0, 0.7605]], "relaxed_in": "r²SCAN", "before_relaxation": {"source": "a calculated one from the Alexandria database", "space_group": "C2/m", "cell": {"a": 15.171, "b": 4.163, "c": 8.279, "beta": 114.34}, "sites": [["Ba", "4i", 0.1403, 0, 0.0564], ["Pd", "4i", 0.0582, 0, 0.3946], ["Pd", "4i", 0.3093, 0, 0.5795], ["Pd", "4i", 0.3996, 0, 0.3343], ["P", "4i", 0.1873, 0, 0.6891], ["P", "4i", 0.4755, 0, 0.7678]]}}, "values": {"formation_energy_eV_per_atom": -0.785, "energy_above_hull_meV_per_atom": 45, "cohesive_energy_eV_per_atom": 4.3, "band_gap_eV": 0.0, "states_at_fermi_level_per_eV_per_atom": 0.51, "unenhanced_sommerfeld_coefficient_mJ_per_K2_per_mol_of_atoms": 1.2, "density_g_per_cm3": 7.33, "volume_Å3_per_atom": 19.58, "magnetic_order": "none", "dimensions_of_bonding": 3, "is_polar": false, "nearest_neighbours_Å": {"Pd–P": 2.32, "Ba–P": 3.31}, "neighbours": {"Ba": "7 P at 3.31 to 3.41 Å", "Pd1": "3 P (2 at 2.40 and 1 at 2.41 Å) and 7 Pd at 2.82 to 3.07 Å", "Pd2": "2 P at 2.32 and 2.34 Å (123° apart) and 5 Pd (2 at 2.68, 2 at 2.82 and 1 at 2.87 Å) [2 more P at 3.12 Å]", "Pd3": "3 P (1 at 2.36 and 2 at 2.40 Å) and 6 Pd at 2.87 to 3.12 Å [1 more P at 3.21 Å]", "P1": "4 Pd (1 at 2.34, 2 at 2.40 and 1 at 2.41 Å) and 3 Ba (2 at 3.31 and 1 at 3.36 Å)", "P2": "4 Pd (1 at 2.32, 1 at 2.36 and 2 at 2.40 Å) and 4 Ba (2 at 3.37 and 2 at 3.41 Å) [PPd₄Ba₄ square antiprism]"}, "shortest_distances_of_other_pairs_Å": {"Ba–Pd": 3.47, "Ba–Ba": 3.86}, "lowest_mixture_of_other_formulas": [{"formula": "BaPd8P4", "space_group": "I4/m", "share_of_atoms": 0.542, "formation_energy_eV_per_atom": -0.676, "structure_is_by_analogy": true}, {"formula": "BaPdP", "space_group": "P2_1/c", "share_of_atoms": 0.25, "formation_energy_eV_per_atom": -1.107, "structure_is_from": "the Materials Project"}, {"formula": "BaPd2P2", "space_group": "P4/mmm", "share_of_atoms": 0.208, "formation_energy_eV_per_atom": -0.903, "structure_is_from": "the Materials Project"}], "energy_above_that_mixture_meV_per_atom": 45}, "notes_on_the_results": {"notes": ["Through its 7 P, Ba shares faces with 3 Ba, edges with 4 Ba and 7 Pd, and corners with 14 Pd. Through its 3 P, Pd1 shares edges with 2 Ba, and corners with 7 Ba and 9 Pd (Pd–P–Pd 73 to 120°). Through its 2 P, Pd2 shares edges with 2 Ba, and corners with 3 Ba and 6 Pd (Pd–P–Pd 73 to 126°). Through its 3 P, Pd3 shares edges with 3 Ba, and corners with 4 Ba and 9 Pd (Pd–P–Pd 74 to 126°).", "No lower state came from starting with parallel spins."]}, "run_times": {"relaxation_and_ground_state": ["The learned potential PET-MAD, first guess at the structure, which DFT may not use (12 atoms): 12 s on 4 vCPUs (AMD EPYC).", "r²SCAN single point, 2 runs (12 atoms): 17 s (144 k-points, light settings) and 36 s (48 k-points, spin-polarised) on 4 vCPUs (Intel Xeon).", "r²SCAN single point, 3 runs (12 atoms): from 10 s (432 k-points) to 16 s (144 k-points, spin-polarised, light settings) on 16 vCPUs, summing to 36 s.", "r²SCAN relaxation, 2 runs (12 atoms): 13 s (200 k-points, 7 steps) and 27 s (432 k-points, 4 steps) on 16 vCPUs.", "r²SCAN single point with band energies (12 atoms, 200 k-points, bands at 283 k-points): 19 s on 16 vCPUs (Intel Xeon).", "Together these used 30 vCPU-minutes."]}}